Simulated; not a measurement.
{"formula": "NaLiHfBr6", "space_group": "P-31c", "property": "refractive index and optical absorption", "method": {"name": "r²SCAN+rVV10 by independent particles, moved to HSE06's gap, without excitons, local fields, phonons or spin–orbit coupling", "program": "dft", "known_error": "In our tests on 54 crystals with direct gaps over 1.2 eV, it missed the refractive index measured below the gap by 3% on average, while Abbe numbers were about a quarter too high, and absorption near the edge was often only half the measured."}, "notes": ["The onsets rest on HSE06's gap, which is too narrow in such halides, and leave out excitons, which lower a real edge and so take back part of that error. In our tests on five, that gap lay from 1.5 eV under the measured edge of absorption to 0.3 above it.", "The remaining notes are on the crystal's structure and ground state.", "The gap of a halide in r²SCAN+rVV10 is typically 25 to 35% too narrow, by our tests.", "With spin–orbit coupling a gap in r²SCAN+rVV10 is usually too narrow, so it needn't be nearer the real one than the gap without."], "caution": "Some of these results are doubtful; see the notes after them.", "values": {"refractive_index_at_long_wavelengths": 1.92, "electronic_permittivity": 3.67, "refractive_index_at_589_nm": 1.97, "refractive_index_at_589_nm_by_polarisation": {"across c": 1.98, "along c": 1.97}, "birefringence_at_long_wavelengths": 0.003, "birefringence_at_589_nm": 0.001, "abbe_number": 22, "onset_of_direct_absorption_at_1_per_μm_eV": 4.44, "onset_above_band_gap_eV": 0.05, "onset_of_direct_absorption_at_10_per_μm_eV": 4.56, "direct_absorption_at_589_nm_per_μm": 0, "efficiency_of_an_ideal_solar_cell_0.5_μm_thick_by_direct_absorption_percent": 0.0}, "structure": {"cell": {"a": 6.779, "c": 12.695}, "sites": [["Na", "2b", 0, 0, 0], ["Li", "2c", "1/3", "2/3", 0.25], ["Hf", "2d", "2/3", "1/3", 0.25], ["Br", "12i", 0.0102, 0.3609, 0.6315]], "relaxed_in": "r²SCAN+rVV10", "starting_structure": "a calculated one from the Alexandria database"}, "ground_state": {"method": "r²SCAN+rVV10", "program": "dft", "energy_above_hull_meV_per_atom": 8, "magnetic_order": "none"}, "notes_on_the_results": {"notes": ["Every transition is moved up by 0.79 eV, which makes the least direct gap 4.44 eV, as in HSE06. The band gap in HSE06 is 4.39 eV, and without phonons nothing is absorbed between the two.", "The transition across r²SCAN+rVV10's least direct gap, at M, is weak: its Kane energy 2|p|²/m is 0.30 eV, as a mean over polarisations (0.43 across c and 0.05 along c). The first transition at that point whose mean Kane energy is 1 eV or more lies 0.53 eV higher.", "The polarisations' onsets lie close together: their spread, from where one reaches 1 per μm to where all do, is 0.02 eV.", "Up to 11 eV, the mean ε₂, smoothed by 0.1 eV, has peaks of 5.1 at 5.2 eV, 3.4 at 7.5 eV, 4.9 at 9.2 eV and 4.4 at 10.5 eV.", "Spin–orbit coupling, which is left out, narrows the least direct gap by 0.15 eV, and may move the onsets by as much."]}, "run_times": {"this_property": ["HSE06 single point with band energies (18 atoms, 12 k-points, bands at 3 k-points): 33 s on 16 vCPUs (Intel Xeon).", "r²SCAN+rVV10 single point with independent-particle optics (18 atoms, 48 k-points, 180 bands, k·p interpolation between the k-points): 1.9 min on 4 vCPUs (Intel Xeon).", "r²SCAN+rVV10 single point with independent-particle optics (18 atoms, 48 k-points, 1 k-point for the optics, 54 empty bands): 51 s on 4 vCPUs (Intel Xeon).", "Together these used 20 vCPU-minutes."]}}